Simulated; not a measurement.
{"series": "β-hydride elimination, as the reaction changes (crystal: GaSb; face: (110); cover of the other sites: none; site: two bonded surface atoms; other atom's group: H)", "what_changes": "the reaction", "about": "These values are gathered from the members' own records, and the series may have further members that aren't given here. A pair of members is compared in the methods that have both. The methods disagree on it if two put it in opposite orders, each by more than any stated margin, and it's otherwise too close to tell if one is within that margin. Signs are counted likewise. A percentage is null where the mean size is within the margin. Agreement between methods doesn't show that they're right.", "quantities": [{"quantity": "the reaction energy, in eV", "methods_and_checks": ["Plane-wave PAW DFT on slabs in the DFT code, with no zero-point terms. A learned potential proposed the structures, r²SCAN+rVV10 converged them, and any other method is a single point on those. Too few measurements were found to check this sort of step. Against 2 barriers to ethylene's leaving from ethyl groups on Si(001), with and without Ge, with zero-point terms added and the lowest of our mechanisms for each, r²SCAN+rVV10 was off by 0.06 eV on average (3% of their mean size), and too high in 1. On the same structures the error was 0.17 eV (9%) in HSE06-D3(BJ), 0.16 eV (8%) in rev-vdW-DF2, 0.59 eV (31%) in RPBE. Both references rest on desorption peaks with an assumed prefactor, and are uncertain by about 15%. RPBE has no dispersion term, so can put a state that dispersion binds, as it does a large adsorbed molecule, far too high. The methods' agreement is therefore also counted without it."], "members": [{"member": "AsHC(CH₃)₃* → AsH* + H* + CH₂C(CH₃)₂(g), at two bonded surface atoms (Ga–AsHC(CH₃)₃ and Sb–H)", "r²SCAN+rVV10": 1.26, "HSE06-D3(BJ)": 1.37, "rev-vdW-DF2": 1.12, "RPBE": 0.55, "ωB97M-V": 1.39}, {"member": "PHC(CH₃)₃* → PH* + H* + CH₂C(CH₃)₂(g), at two bonded surface atoms (Ga–PHC(CH₃)₃ and Sb–H)", "note": "Its own record lists a doubt. Its largest rise ends at a product far above its lowest.", "r²SCAN+rVV10": 1.57, "HSE06-D3(BJ)": 1.69, "rev-vdW-DF2": 1.43, "RPBE": 0.86}], "agreement": {"margin": 0.03, "all methods but RPBE": {"on_each_member's_sign": {"agree": 2, "disagree": 0}, "on_each_pair's_order": {"agree": 1, "disagree": 0}}, "all methods": {"on_each_member's_sign": {"agree": 2, "disagree": 0}, "on_each_pair's_order": {"agree": 1, "disagree": 0}}, "HSE06-D3(BJ) against r²SCAN+rVV10": {"on_each_member's_sign": {"agree": 2, "disagree": 0}, "on_each_pair's_order": {"agree": 1, "disagree": 0}, "mean_difference": 0.115, "mean_absolute_difference_as_percent_of_the_mean_size": 8.1, "mean_absolute_difference_in_changes_between_members_as_percent_of_their_mean_size": 3.2}, "rev-vdW-DF2 against r²SCAN+rVV10": {"on_each_member's_sign": {"agree": 2, "disagree": 0}, "on_each_pair's_order": {"agree": 1, "disagree": 0}, "mean_difference": -0.14, "mean_absolute_difference_as_percent_of_the_mean_size": 9.9, "mean_absolute_difference_in_changes_between_members_as_percent_of_their_mean_size": 0.0}, "RPBE against r²SCAN+rVV10": {"on_each_member's_sign": {"agree": 2, "disagree": 0}, "on_each_pair's_order": {"agree": 1, "disagree": 0}, "mean_difference": -0.71, "mean_absolute_difference_as_percent_of_the_mean_size": 50.2, "mean_absolute_difference_in_changes_between_members_as_percent_of_their_mean_size": 0.0}}}]}